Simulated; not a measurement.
{"formula": "Sc3OsC4", "space_group": "C2/m", "property": "Seebeck coefficient against doping and temperature", "of": {"carriers": "holes"}, "method": {"name": "Boltzmann equation at a constant relaxation time, on r²SCAN's bands with spin–orbit coupling", "program": "The DFT code and BoltzTraP2 26.3.1", "known_error": "In our tests on six undoped semimetals at 300 K, it had the wrong sign in four, and missed the measured coefficients by 9 to 177 μV/K. In later tests with the DFT code on ScAs and WSi₂, whose bands overlap by over 1 eV, it had the right signs, and missed their small coefficients by up to 7 μV/K. Our only test on a doped crystal whose bands overlap by over 0.1 eV in r²SCAN was Cu₃SbSe₄, which is really a semiconductor, and there it missed measured coefficients by up to 340 μV/K."}, "notes": ["Each mass is that of one parabolic band with as many holes and the same conductivity or Seebeck coefficient. Those are of the holes alone, and count the undoped crystal's own among them.", "The values without an axis are for grains of all orientations side by side. In so low a symmetry the axes are the conductivity's principal ones, which are found anew at each doping and temperature.", "While one sign of carrier conducts, the coefficient depends on how the relaxation time changes with energy, and not on its length. The second set of values has scattering in proportion to the density of states, which in doped crystals missed measurements by more, nearly always falling short, and sometimes had the wrong sign. Among undoped semimetals it had the measured sign in CoSi, NbP, NbAs, TaAs and ScAs, but on r²SCAN's bands not in Fe₂VAl.", "Doping only moves the Fermi level in the static crystal's bands, which is crude at 10²¹ per cm³. Phonon drag and polarons are left out, and whether the crystal can be so doped or so heated isn't calculated."], "caution": "Some of these results are doubtful; see the notes after them.", "structure": {"cell": {"a": 12.795, "b": 4.465, "c": 6.703, "beta": 105.2}, "sites": [["Sc", "2a", 0, 0, 0], ["Sc", "2c", 0, 0, 0.5], ["Sc", "4i", 0.3079, 0, 0.4036], ["Sc", "4i", 0.3104, 0, 0.9056], ["Os", "4i", 0.4996, 0, 0.2648], ["C", "8j", 0.1276, 0.1613, 0.3151], ["C", "8j", 0.1287, 0.1608, 0.813]], "relaxed_in": "r²SCAN", "starting_structure": "a measured one from the Crystallography Open Database"}, "values": {"net_doping_per_cm3": [1e+18, 1e+19, 1e+20, 1e+21], "seebeck_coefficient_microvolt_per_K": {"300 K": [15, 15, 15, 13], "600 K": [23, 23, 23, 20], "900 K": [24, 24, 24, 20]}, "seebeck_coefficient_with_scattering_by_density_of_states_microvolt_per_K": {"300 K": [-10, -10, -9, -3], "600 K": [4, 4, 3, 0], "900 K": [16, 16, 15, 7]}, "seebeck_coefficient_by_axis_microvolt_per_K": {"best conducting": {"300 K": [16, 16, 16, 14], "600 K": [26, 26, 26, 22], "900 K": [29, 29, 28, 24]}, "second": {"300 K": [2, 2, 2, 5], "600 K": [1, 1, 1, 3], "900 K": [-5, -5, -5, -2]}, "third": {"300 K": [30, 30, 30, 18], "600 K": [37, 37, 37, 29], "900 K": [37, 37, 37, 29]}}, "conductivity_over_relaxation_time_1e18_per_ohm_m_s": {"300 K": [140, 140, 140, 150], "600 K": [140, 140, 140, 150], "900 K": [140, 140, 140, 150]}, "conductivity_over_relaxation_time_by_axis_1e18_per_ohm_m_s": {"best conducting": {"300 K": [270, 270, 270, 300], "600 K": [270, 270, 270, 300], "900 K": [270, 270, 270, 290]}, "second": {"300 K": [79, 79, 79, 80], "600 K": [78, 78, 78, 78], "900 K": [77, 77, 77, 77]}, "third": {"300 K": [59, 59, 61, 75], "600 K": [61, 61, 62, 72], "900 K": [64, 64, 64, 71]}}, "undoped_seebeck_coefficient_microvolt_per_K": {"300 K": 15, "600 K": 23, "900 K": 24}, "undoped_seebeck_coefficient_with_scattering_by_density_of_states_microvolt_per_K": {"300 K": -10, "600 K": 4, "900 K": 16}, "undoped_seebeck_coefficient_by_axis_microvolt_per_K": {"best conducting": {"300 K": 16, "600 K": 26, "900 K": 29}, "second": {"300 K": 2, "600 K": 1, "900 K": -5}, "third": {"300 K": 30, "600 K": 37, "900 K": 37}}, "undoped_conductivity_over_relaxation_time_1e18_per_ohm_m_s": {"300 K": 140, "600 K": 140, "900 K": 140}, "undoped_conductivity_over_relaxation_time_by_axis_1e18_per_ohm_m_s": {"best conducting": {"300 K": 270, "600 K": 270, "900 K": 270}, "second": {"300 K": 79, "600 K": 78, "900 K": 77}, "third": {"300 K": 59, "600 K": 61, "900 K": 64}}, "undoped_carriers_of_each_sign_per_cm3": {"300 K": 1.3e+21, "600 K": 1.4e+21, "900 K": 1.6e+21}, "fermi_level_below_the_valence_band_top_eV": {"300 K": [0.49, 0.49, 0.5, 0.55], "600 K": [0.48, 0.48, 0.49, 0.54], "900 K": [0.48, 0.48, 0.49, 0.54]}, "conductivity_mass_in_electron_masses": {"300 K": [0.46, 0.46, 0.47, 0.55], "600 K": [0.5, 0.5, 0.51, 0.58], "900 K": [0.57, 0.57, 0.58, 0.65]}, "seebeck_mass_in_electron_masses": {"300 K": [1.4, 1.4, 1.4, 1.4], "600 K": [1.3, 1.3, 1.3, 1.3], "900 K": [1.2, 1.2, 1.2, 1.2]}, "highest_power_factor_over_relaxation_time_1e10_W_per_m_K2_s": {"300 K": 3.2, "600 K": 7.2, "900 K": 7.7}, "doping_at_that_power_factor_per_cm3": {"300 K": 1e+17, "600 K": 7e+19, "900 K": 1e+17}, "seebeck_coefficient_at_that_power_factor_microvolt_per_K": {"300 K": 15, "600 K": 23, "900 K": 24}, "overlap_of_these_bands_eV": 0.99}, "ground_state": {"method": "r²SCAN", "program": "dft", "energy_above_hull_meV_per_atom": 0, "magnetic_order": "none"}, "notes_on_the_results": {"notes": ["The undoped crystal's own electrons and holes change the coefficient by 10 μV/K or more up to 10²¹ per cm³ at 300 K, up to 10²¹ at 600 K and up to 10²¹ at 900 K, and the second set's often at heavier doping and lower temperature too. Those values hang on the overlap, and on giving electrons and holes the same relaxation time. r²SCAN can close a real gap. HSE06 gives these bands no gap.", "The bands have an overlap of 0.99 eV, against an overlap of 1.03 eV without spin–orbit coupling. A narrow gap or an overlap can change much with the method, and these results with it.", "Within 0.3 eV of their top, the valence bands have maxima at Γ (one valley) and at a point near k = (0.25, 0.25, −0.5) (2 valleys, 0.24 eV lower). Here k is in the reciprocal axes of the conventional cell. Valleys with a barrier of under 15 meV between them count as one.", "BoltzTraP2 interpolated the bands from 590 k-points that symmetry leaves distinct, and misses further points in and around the overlap by about 10 meV.", "If the real crystal has a gap, even HSE06 may leave it too narrow or closed, since the structure was relaxed without one, which can move the bonds that set it.", "The undoped values hang on the overlap, and the coefficient above all on the assumption that electrons and holes have the same relaxation time. At 300 K the two sets disagree even in its sign, so the bands alone don't settle it.", "The highest power factor is sought among the dopings of 10¹⁷ to 10²¹ per cm³ that give the coefficient the carriers' own sign, and leave the Fermi level within 0.5 eV of the overlap. At 300 and 900 K it is still rising at one of those limits. At 300, 600 and 900 K its coefficient is under 100 μV/K in size, so the carriers' own conduction of heat would leave a poor thermoelectric."]}, "run_times": {"this_property": ["r²SCAN+SOC single point with band energies, 4 runs (16 atoms, 288 k-points): from 48 s (bands at 64 k-points) to 2.7 min (bands at 267 k-points) on 16 vCPUs (Intel Xeon), summing to 6.3 min.", "BoltzTraP2, band interpolation and Boltzmann transport (16 atoms, 13 bands, 590 irreducible k-points): 10 s on 4 vCPUs (AMD EPYC).", "BoltzTraP2, band interpolation and search for valleys (16 atoms, 13 bands, 590 irreducible k-points): 5 s on 4 vCPUs (AMD EPYC).", "Together these used 1.7 vCPU-hours."]}}